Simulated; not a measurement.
{"formula": "PdZn11In", "space_group": "C2/m", "property": "plasma frequency and Fermi velocity", "method": {"name": "r²SCAN", "program": "The DFT code and BoltzTraP2 26.3.1", "known_error": "In our tests on 28 metals, its plasma frequencies missed the measured ones by 13% in the median and were mostly too high, most of all in the magnets Fe and FeSn, at 1.7 and 2.6 times the measured."}, "notes": ["BoltzTraP2 interpolated the bands from 6314 irreducible k-points. The sums over the Fermi surface are at 300 K, without spin–orbit coupling. The plasma frequency is Drude's, unscreened. All electrons are taken to have one mean free path λ, which isn't calculated. Correlations that make electrons heavier are left out."], "structure": {"cell": {"a": 5.203, "b": 13.083, "c": 6.369, "beta": 111.66}, "sites": [["Pd", "2a", 0, 0, 0], ["Zn", "2b", 0, 0.5, 0], ["Zn", "4f", 0.25, 0.25, 0.5], ["Zn", "8j", 0.11, 0.3857, 0.7208], ["Zn", "8j", 0.1626, 0.174, 0.8554], ["In", "2c", 0, 0, 0.5]], "relaxed_in": "r²SCAN", "starting_structure": "a calculated one from the Alexandria database"}, "values": {"plasma_frequency_eV": 6.76, "rms_fermi_velocity_1e5_m_per_s": 9.67, "resistivity_times_mean_free_path_1e-16_ohm_m2": 11.3, "lowest_plasma_frequency_eV": 6.55, "highest_plasma_frequency_eV": 6.9, "resistivity_times_mean_free_path_along_best_axis_1e-16_ohm_m2": 10.9, "resistivity_times_mean_free_path_along_worst_axis_1e-16_ohm_m2": 11.7}, "ground_state": {"method": "r²SCAN", "program": "dft", "energy_above_hull_meV_per_atom": 78, "magnetic_order": "none"}, "notes_on_the_results": {"notes": ["The plasma frequency is 6.90 eV at 7° from a, 6.81 along b and 6.55 at 7° from the normal to the ab plane, with a root mean square of 6.76. On their own k-mesh, these sums have 0.29 states per eV and atom at the Fermi level.", "The resistivity times λ is 10.9 × 10⁻¹⁶ Ω m² at 6° from a, 11.3 at 6° from the normal to the ab plane and 11.7 along b, with a harmonic mean of 11.3."]}, "run_times": {"this_property": ["r²SCAN single point with band energies, 13 runs (13 atoms, 240 k-points): from 11 s (bands at 125 k-points) to 77 s (bands at 320 k-points) on 16 vCPUs, summing to 8.9 min.", "BoltzTraP2, band interpolation and Boltzmann transport, 4 runs (13 atoms, 8 bands): from 15 s (318 irreducible k-points) to 36 s (2,343 irreducible k-points) on 4 vCPUs (AMD EPYC), summing to 82 s.", "BoltzTraP2, band interpolation and Boltzmann transport (13 atoms, 8 bands, 6,314 irreducible k-points): 1.8 min on 32 vCPUs (Intel Xeon).", "Together these used 3.5 vCPU-hours."]}}